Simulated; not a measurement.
{"formula": "BaZnMnTe3", "space_group": "Cmcm", "property": "Bader charges", "method": {"name": "r²SCAN+rVV10, with Bader's analysis of the density", "program": "our DFT code", "known_error": "In our tests on over 100 crystals, our DFT code's and VASP's mean charges of an element differed by 0.01 e in the median, and by about 0.3 e at most, in perchlorates, where our DFT code's match a calculation with all the electrons."}, "notes": ["Sites are numbered by element in the order of the structure's list, and are given only where an element's atoms differ by 0.05 e or more.", "A Bader charge is not an oxidation state: in a salt it's usually smaller, and in an alloy it also counts how the atoms share the space.", "Our own script averages the atoms' charges, and gives any maximum of the density on a bond between two like atoms of a non-metal or metalloid to those atoms.", "The values leave out spin–orbit coupling.", "The remaining notes are on the crystal's structure and ground state.", "Without a U, the gap in r²SCAN+rVV10 of a compound with moments on an open d shell can be several times too narrow.", "r²SCAN+rVV10 can choose the wrong magnetic order, or give one to a crystal that really has none."], "values": {"mean_charges_e": {"Ba": 1.4, "Zn": 0.55, "Mn": 1.06, "Te": -1.0}, "charges_of_unlike_sites_e": {"Te1": -0.96, "Te2": -1.03}, "mean_basin_volumes_Å3": {"Ba": 28.2, "Zn": 15.2, "Mn": 14.5, "Te": 40.6}}, "structure": {"cell": {"a": 4.37, "b": 14.767, "c": 11.131}, "sites": [["Ba", "4c", 0, 0.2441, 0.25], ["Zn", "4c", 0, 0.5339, 0.25], ["Mn", "4a", 0, 0, 0], ["Te", "4c", 0, 0.9296, 0.25], ["Te", "8f", 0, 0.3691, 0.5526]], "relaxed_in": "r²SCAN+rVV10", "starting_structure": "a calculated one from the Open Quantum Materials Database"}, "ground_state": {"method": "r²SCAN+rVV10", "program": "our DFT code", "energy_above_hull_meV_per_atom": 59, "magnetic_order": "antiferromagnetic"}, "run_times": {"this_property": ["Our DFT code, r²SCAN+rVV10 single point with Bader charges (12 atoms, 120 k-points, spin-polarised): 39 s on 16 vCPUs (AMD EPYC)."]}}